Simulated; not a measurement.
{"formula": "C10H14N2NiO6", "space_group": "P2_1", "property": "effective masses", "method": {"name": "r²SCAN+rVV10 without spin–orbit coupling or phonons, as the bare bands' conductivity masses, averaged over each edge's carriers at 300 K", "program": "The DFT code and BoltzTraP2 26.3.1"}, "notes": ["The layers lie in the bc plane.", "A carrier's mass is the harmonic mean over directions.", "The distance to the next band is the least at one k-point, among the states within 0.1 eV of the edge.", "The moments are held in their order, which a real crystal may have lost at 300 K. Another order, even of nearly the same energy, can halve or double a heavy mass.", "Values are capped at 50 mₑ. A heavier mass is only rough, and the interpolation's noise can make it far too light.", "Coordinates of k are in the reciprocal axes of the conventional cell.", "The remaining notes are on the crystal's structure and ground state.", "Without a U, the gap in r²SCAN+rVV10 of a compound with moments on an open d shell can be several times too narrow.", "r²SCAN+rVV10 can choose the wrong magnetic order, or give one to a crystal that really has none."], "caution": "Some of these results are doubtful; see the notes after them.", "values": {"electron_mass_mₑ": 7.6, "electron_masses_by_direction_mₑ": {"along a": 2.7, "normal to the ab plane": "over 50", "along b": "over 50"}, "electron_mass_within_layers_mₑ": "over 50", "electron_density_of_states_mass_mₑ": 8.9, "effective_density_of_conduction_states_at_300_K_per_cm3": 6.6e+20, "conduction_bottom_at": "zone-boundary point k = (0.5, 0.5, 0)", "distance_to_the_next_conduction_band_of_its_spin_eV": 0.0, "hole_mass_mₑ": 11, "hole_masses_by_direction_mₑ": {"at 3° from the normal to the ab plane": 5.1, "along b": 18, "at 3° from a": 29}, "hole_mass_within_layers_mₑ": 8.2, "hole_density_of_states_mass_mₑ": 6.6, "effective_density_of_valence_states_at_300_K_per_cm3": 4.3e+20, "valence_top_at": "zone-boundary point k = (0, 0.5, 0)", "distance_to_the_next_valence_band_of_its_spin_eV": 0.39}, "structure": {"cell": {"a": 5.913, "b": 11.79, "c": 9.178, "beta": 96.79}, "sites": [["N", "2a", 0.0263, 0, 0.1958], ["N", "2a", 0.0669, 0.032, 0.7519], ["H", "2a", 0.0449, 0.6649, 0.7429], ["H", "2a", 0.0603, 0.2762, 0.7388], ["H", "2a", 0.1365, 0.4724, 0.7973], ["H", "2a", 0.1892, 0.723, 0.2014], ["H", "2a", 0.2462, 0.1313, 0.2742], ["H", "2a", 0.2406, 0.4519, 0.3028], ["H", "2a", 0.248, 0.4837, 0.5713], ["H", "2a", 0.2413, 0.8998, 0.3478], ["H", "2a", 0.3178, 0.6473, -0.0122], ["H", "2a", 0.3773, 0.1135, 0.7861], ["H", "2a", 0.3993, 0.1515, 0.5225], ["H", "2a", 0.3844, 0.8234, 0.8987], ["H", "2a", 0.4278, 0.2322, 0.098], ["H", "2a", 0.4024, 0.5258, 0.03], ["Ni", "2a", 0.0392, 0.0242, 0.9711], ["C", "2a", 0.0641, 0.2828, 0.9666], ["C", "2a", 0.0664, 0.7923, 0.1861], ["C", "2a", 0.0747, 0.0731, 0.4527], ["C", "2a", 0.079, 0.0985, 0.2921], ["C", "2a", 0.1033, 0.4963, 0.347], ["C", "2a", 0.1063, 0.5151, 0.4962], ["C", "2a", 0.184, 0.9046, 0.23], ["C", "2a", 0.243, 0.0856, 0.7034], ["C", "2a", 0.2532, 0.1071, 0.5559], ["C", "2a", 0.3971, 0.9202, 0.1526], ["O", "2a", 0.0885, 0.3652, 0.0535], ["O", "2a", 0.1581, 0.188, 0.001], ["O", "2a", 0.2909, 0.5833, 0.0538], ["O", "2a", 0.3636, 0.962, 0.0222], ["O", "2a", 0.4096, 0.7453, 0.871], ["O", "2a", 0.416, 0.39, 0.7851]], "relaxed_in": "r²SCAN+rVV10", "starting_structure": "a measured one from the Crystallography Open Database"}, "ground_state": {"method": "r²SCAN+rVV10", "program": "dft", "energy_above_hull_meV_per_atom": 136, "magnetic_order": "antiferromagnetic"}, "notes_on_the_results": {"notes": ["Electrons, whose edge lies at the zone-boundary point k = (0.5, 0.5, 0): 2.66 mₑ along a, 68 normal to the ab plane and 670 along b, with a harmonic mean of 7.64. Within the layers the mass runs from 49.1 mₑ along c to 670 along b, with a harmonic mean of 91, or 49.5 with the heavier counted as 50. Their density-of-states mass, with all bands and valleys, is 8.87 mₑ. At the edge's own wavevector, the next band of its spin lies 0.03 eV higher. Among the states within 0.1 eV of the edge, that vertical distance falls to zero."], "on_the_method": {"known_error": "We have no test on magnets or on bands as narrow as its electrons' and holes', whose masses depend strongly on the functional, and whose real carriers often hop as small polarons."}}, "run_times": {"this_property": ["r²SCAN+rVV10 single point with band energies, 4 runs (66 atoms, 60 k-points, spin-polarised): from 1.8 min (bands at 43 k-points) to 5.0 min (bands at 320 k-points) on 16 vCPUs (AMD EPYC), summing to 15 min.", "BoltzTraP2, band interpolation and Boltzmann transport (66 atoms, 8 bands, 257 irreducible k-points): 3 s on 4 vCPUs (AMD EPYC).", "Together these used 4.0 vCPU-hours."]}}